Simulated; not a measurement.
{"formula": "RbZn(HSeO3)2Cl", "space_group": "P2/c", "property": "point defect", "of": {"defect": "Al on Zn's site"}, "method": {"name": "r²SCAN supercell at one k-point, searched from several starting structures in PBEsol, corrected for its size, and set against HSE06's band edges", "program": "VASP 6.6.1, with our DFT code for the band edges and the permittivity, and pydefect 0.10.1 for the correction"}, "notes": ["Charges from +1 to −3 were calculated, in a supercell of 104 atoms whose images lie 12.3 Å apart. There, at one mean-value k-point, away from Γ, VASP relaxed 19 defect structures with PBEsol, and then, with r²SCAN, the best at each charge that the defect held. A relaxation stops, often at its first step in the second functional, once it is predicted to gain under 4 meV more in the first or 8 meV in the second, and that gain is counted. One that runs out of steps may have up to 50 meV left. The size correction (after Kumagai and Oba) uses a static permittivity of 4.5 to 8.0 by axis.", "This Al has its usual valence at a charge of +1, so at −3 the last electrons may be trapped on the host's atoms beside it. Only the nearest neighbours are listed, so longer bonds may be left out.", "The remaining notes are on the crystal's structure and ground state.", "The gap in r²SCAN is typically 20 to 30% too narrow, by our tests."], "caution": "Some of these results are doubtful; see the notes after them.", "values": {"stable_charges": null, "transition_levels": null, "formation_energy_with_fermi_level_at_valence_band_top_eV": null, "formation_energy_with_fermi_level_in_mid_gap_eV": null}, "structure": {"cell": {"a": 6.426, "b": 6.157, "c": 10.733, "beta": 103.28}, "sites": [["Rb", "2e", 0, 0.1628, 0.25], ["Zn", "2f", 0.5, 0.5605, 0.25], ["H", "4g", 0.0687, 0.341, 0.589], ["Se", "4g", 0.2954, 0.311, 0.9886], ["Cl", "2f", 0.5, 0.9338, 0.25], ["O", "4g", 0.0326, 0.2155, 0.926], ["O", "4g", 0.2463, 0.4523, 0.1157], ["O", "4g", 0.3135, 0.491, 0.3835]], "relaxed_in": "r²SCAN", "starting_structure": "a measured one from the Crystallography Open Database"}, "ground_state": {"method": "r²SCAN", "program": "our DFT code", "energy_above_hull_meV_per_atom": 0, "magnetic_order": "none"}, "notes_on_the_results": {"notes": ["The band edges are HSE06's, by our DFT code, 5.9 eV apart. Aligned by the mean electrostatic potential, HSE06's valence-band top lies 0.60 eV below r²SCAN's, and its conduction-band bottom 0.39 eV above r²SCAN's, whose gap is 4.92 eV with the supercell's settings. Unless it is said below, a deep level stays put while those edges move, so its depth changes by that edge's shift.", "The defect's levels aren't settled, since at a charge of −3 a run didn't finish or didn't settle.", "The study goes on without counting those runs of the defect, so none of the numbers below is settled. As the Fermi level rises through the gap, the defect's charge goes from +1 to −1, then −3. (+1/−1) lies 3.72 eV above the valence-band top and 2.18 eV below the conduction-band bottom. It takes more than one electron at once, but there the charge 0 lies 0.04 eV higher, so near that a negative U isn't shown. (−1/−3) lies 4.54 eV above the valence-band top and 1.37 eV below the conduction-band bottom. It takes more than one electron at once, but there the charge −2 lies 0.06 eV higher, so near that a negative U isn't shown. A missing state could only deepen the donor level.", "At a charge of +1, it has 4 O at 1.83 to 1.90 Å and 1 Cl at 2.22 Å, where Zn had 4 O at 2.02 to 2.11 Å and 1 Cl at 2.30 Å. At a charge of −1, it has 4 O at 1.78 to 1.92 Å and 1 Cl at 2.25 Å, where Zn had 4 O at 2.02 to 2.11 Å and 1 Cl at 2.30 Å, and lies 0.3 Å off the site, and one H atom has moved 0.9 Å away from the defect's site. At a charge of −3, it has 4 O at 1.75 to 1.93 Å and 1 Cl at 2.34 Å, where Zn had 4 O at 2.02 to 2.11 Å and 1 Cl at 2.30 Å, and lies 0.3 Å off the site, and 3 O atoms have moved 1.0 to 1.3 Å off their sites.", "Formation energy, not settled: 1.59 eV with the Fermi level in mid-gap (−1.36 eV at the valence-band top and −2.54 eV at the conduction-band bottom), under the conditions of growth that favour the defect most, with chemical potentials, counted from the elements at 0 K, of −6.74 eV for Al and −2.44 eV for Zn, in equilibrium with Cl₂ gas at 1000 K and 1 bar, elemental Se, solid ZnSeO₃ from the Materials Project, solid RbCl from the Materials Project, solid Al₂(SeO₃)₃·6H₂O from the Materials Project and solid RbAl(SeO₃)₂ (structure by analogy). Where the energy is below zero, the defect would form until it had moved the Fermi level.", "At a charge of −1 the defect can capture a hole from the valence-band top, which frees 3.68 eV. Its luminescence isn't settled, since its levels aren't, so these numbers are only for information. The atoms then move, by 13.2 amu^½ Å in mass-weighted distance, and give 1.82 eV to phonons, so the emission peaks at 1.86 eV. Of that relaxation, 0.30 eV is the correction for the cell's size, mostly for the ions' polarisation beyond it. The motion and its forces are only those within the cell. By the forces that set off that motion, the phonons' mean energy is 61 meV, and so the Huang–Rhys factor is 30. That makes the band 0.79 eV wide at half its height in the cold, and 0.86 eV at 300 K. The two states' parabolas cross 0.47 eV up, which is the classical barrier to capture without light. Any error in HSE06's gap passes into these energies. This capture is at the level (0/−1), 3.68 eV above the valence-band top and 2.22 eV below the conduction-band bottom. That isn't among the levels above, since the state at a charge of 0 misses being stable by 0.04 eV where it comes nearest. In that state, with one unpaired electron and 58% of the atoms' spin on one Se, it has 4 O at 1.74 to 1.95 Å and 1 Cl at 2.25 Å, where Zn had 4 O at 2.02 to 2.11 Å and 1 Cl at 2.30 Å.", "At a charge of −3 at least one starting structure didn't settle, or rearranged the whole cell, and is left out."], "on_the_method": {"known_error": "Twenty donors' levels were 0.15 eV from measured ones on average, but the seven deeper than 0.1 eV were 0.4 off and the worst 1.4; formation energies were 0.5 eV off for Schottky and Frenkel pairs, nearly all in halides, and a like calculation of neutral oxygen vacancies was 0.8 eV off."}}, "run_times": {"this_property": ["Our DFT code, r²SCAN single point (26 atoms, 24 k-points): 14 s on 4 vCPUs (Intel Xeon).", "Our DFT code, HSE06 single point with band energies (26 atoms, 12 k-points, bands at 1 k-point): 61 s on 16 vCPUs (Intel Xeon).", "Our DFT code, r²SCAN single point with band energies (26 atoms, 48 k-points, bands at 4 k-points): 13 s on 16 vCPUs (Intel Xeon).", "Our DFT code, r²SCAN DFPT Γ-point phonons, permittivity and Born charges with their ground state (26 atoms, 24 k-points, further k-points of its own for the field's response): 77 s on 16 vCPUs (Intel Xeon).", "pydefect, finite-size charge corrections, 20 runs: 2 to 4 s each on 4 vCPUs, summing to 49 s.", "Its runs, timed or not, include those on the perfect crystal, and any on an element, but not those behind its hull of competing phases."]}}